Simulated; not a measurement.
{"formula": "Cs2HgU3S8", "space_group": "Cm", "property": "magnetic ground state among collinear orders", "method": {"name": "r²SCAN+rVV10", "program": "dft", "known_error": "On compounds of Ce, Yb and the actinides in our tests, it told rightly whether a magnet has a net moment or is an antiferromagnet in 29 of 41, and gave moments to 30 of 43 that have no magnetic order. Its competing phases and elements may have used any of our builds. Put on one zero, their energies agreed within 0.13 meV per atom in nine of ten, but about one magnetic run in fifty ended in another state."}, "notes": ["The moments are spins alone, and a site's is that within a sphere whose radius is about 0.4 of its atom's shortest bond.", "A label such as U2 counts that element's sites, in the structure's order.", "The values with spin–orbit coupling rest on a further run, with no atom moved and the spins started along c. All the others leave it out. A small change in an actinide's spin doesn't show that the coupling matters little.", "The polarisation is averaged over about 0.1 eV.", "A partly filled 5f shell has several states in r²SCAN, and a calculation can end in one that is up to 0.1 eV per atom above the lowest, with another gap and another ranking of the magnetic orders. An order of the 5f electrons can distort a crystal far more here than it really does: in our tests it strained a cubic one by 3.5%.", "The moments on uranium are the spins alone, without the orbital moment, which opposes the spin and is usually as large or larger. The real moments on uranium, and their order, may be quite different, or they may vanish.", "r²SCAN+rVV10 can give a metal moments that are too large, or that the real one lacks, and can choose the wrong order."], "caution": "Some of these results are doubtful; see the notes after them.", "structure": {"cell": {"a": 14.039, "b": 7.926, "c": 8.785, "beta": 109.45}, "sites": [["Cs", "2a", 0, 0, 0], ["Cs", "2a", 0.3374, 0, 0.0415], ["Hg", "2a", 0.5569, 0, 0.9148], ["U", "2a", 0.9378, 0, 0.4912], ["U", "4b", 0.1901, 0.2515, 0.497], ["S", "2a", 0.1372, 0, 0.6714], ["S", "2a", 0.2215, 0, 0.3267], ["S", "2a", 0.6631, 0, 0.6709], ["S", "2a", 0.7392, 0, 0.3218], ["S", "4b", 0.3857, 0.2644, 0.654], ["S", "4b", 0.4943, 0.267, 0.3314]], "relaxed_in": "r²SCAN+rVV10", "starting_structure": "a calculated one from the Alexandria database"}, "values": {"magnetic_order": "ferromagnetic", "kind_of_order_is_decided_in_this_method": false, "net_moment_μB_per_formula_unit": 4.0, "magnetisation_T": 0.1, "site_moments_μB": {"U2": 1.52, "U1": 1.23, "S1": -0.07, "S4": -0.08, "S6": -0.09, "S2": -0.09, "S5": -0.09, "S3": -0.1}, "spin_polarisation_at_fermi_level_percent": 100, "whole_band_gap_of_the_insulating_spin_eV": 1.85, "with_spin_orbit": {"sizes_of_spin_moments_μB": {"U": {"from": 1.15, "to": 1.36}}, "net_spin_moment_μB_per_formula_unit": 3.68}, "without_it_on_the_same_k_points": {"sizes_of_spin_moments_μB": {"U": {"from": 1.24, "to": 1.52}}, "net_spin_moment_μB_per_formula_unit": 4.0}, "list_of_orders": [{"order": "parallel spins", "energy_meV_per_magnetic_atom": 0}, {"order": "spins opposed in none of the U2–U2 pairs at 3.94 Å, none of the U1–U2 pairs at 4.01 Å, none at 4.05 Å and all at 8.49 Å", "energy_meV_per_magnetic_atom": 0.0}, {"order": "spins opposed in none of the U2–U2 pairs at 3.94 Å, all of the U1–U2 pairs at 4.01 Å, none at 4.05 Å and all at 8.49 Å", "energy_meV_per_magnetic_atom": 4.1}, {"order": "spins opposed in all of the U2–U2 pairs at 3.94 Å, half of the U1–U2 pairs at 4.01 Å, half at 4.05 Å and half at 8.49 Å", "energy_meV_per_magnetic_atom": 29}]}, "ground_state": {"method": "r²SCAN+rVV10", "program": "dft", "energy_above_hull_meV_per_atom": 102}, "notes_on_the_results": {"notes": ["By their coarse meshes of k-points, the list's energies can be several meV off.", "The crystal's relaxation began in space group R3m with 14 atoms in the primitive cell, and didn't keep that symmetry.", "The magnetic order is undecided, since the lowest states are too close to rank with confidence. One of them has opposed spins and no net moment, and the values are for another.", "This is the lowest state found from 21 collinear starts. The list's distances and energies, per U, are from rougher runs with fewer k-points, on one structure close to the final one. With the full k-points, and relaxed, the order of another kind that might have come closest (at +29 in the rougher runs) lies 4.6 meV per U above this state. The list leaves out further states, from +4.2 up.", "The states in the list of orders may have different fillings of the f orbitals, and much of their differences in energy may not be a coupling of the spins.", "Parallel spins gain 38 meV per U by a distortion that changes the crystal's symmetry, to which an opposed order led. Much of that gain may come from another filling of the f orbitals, and not from the atoms' moves.", "It is a half-metal, with its gap in the minority spin. r²SCAN puts the filled 5f levels of uranium too high and the empty ones too low, which can close a gap, and then makes its magnetic order and spin polarisation unreliable.", "The ground state's bands, in r²SCAN+rVV10, touch or overlap only slightly, and that functional can close a real gap.", "Spin–orbit coupling takes the ground state's density of states at the Fermi level from 0.14 to 0.22 per eV per atom. The coupling's change in the states at the Fermi level is only rough, above all near a band's edge, since its tetrahedra aren't corrected for the bands' curvature."]}}